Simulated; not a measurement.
{"formula": "TiNiPtGa", "space_group": "I-4m2", "property": "relaxed structure and formation energy", "method": {"name": "r²SCAN", "program": "dft", "known_error": "On magnetic metals in our tests, it missed measured formation enthalpies by 0.08 eV per atom and volumes by 2% on average. Its competing phases and elements may have used any of our builds. Put on one zero, their energies agreed within 0.13 meV per atom in nine of ten, but about one magnetic run in fifty ended in another state."}, "notes": ["A learned potential took the relaxation's first steps, and DFT finished it. No distortion of lower symmetry was looked for, except any that an order of spins or orbitals brings, so the crystal may be unstable against one.", "The values with spin–orbit coupling rest on a further run, with no atom moved and the spins started along c. All the others leave it out.", "The hull is built from a list of measured and predicted phases of these elements, in the same method. Most of those were relaxed by a learned potential and then loosely by DFT, which in a few left the potential's cell as it was.", "In our tests the cohesive energies of 22 transition metals missed by 0.4 eV per atom on average, and a compound carries its elements' errors in proportion.", "The states at the Fermi level are averaged over about 0.1 eV.", "Our list of phases has no other structure of this formula, so none was compared.", "r²SCAN can give a metal moments that are too large, or that the real one lacks, and can choose the wrong order."], "values": {"formation_energy_eV_per_atom": -0.731, "energy_above_hull_meV_per_atom": 13, "cohesive_energy_eV_per_atom": 5.19, "band_gap_eV": 0.0, "states_at_fermi_level_per_eV_per_atom": 0.15, "unenhanced_sommerfeld_coefficient_mJ_per_K2_per_mol_of_atoms": 0.36, "density_g_per_cm3": 11.13, "volume_Å3_per_atom": 13.86, "magnetic_order": "ferromagnetic", "kind_of_order_is_decided_in_this_method": true, "net_moment_μB_per_formula_unit": 1.02, "formation_energy_with_spin_orbit_eV_per_atom": -0.724, "band_gap_with_spin_orbit_eV": 0.0, "states_at_fermi_level_with_spin_orbit_per_eV_per_atom": 0.16, "dimensions_of_bonding": 3, "is_polar": false, "nearest_neighbours_Å": {"Ni–Ga": 2.66, "Ti–Ni": 2.66, "Ti–Pt": 2.66}, "neighbours": {"Ti": "4 Ni at 2.66 Å, 4 Pt at 2.66 Å and 4 Ga at 2.80 Å [cuboctahedron]", "Ni": "4 Ti at 2.66 Å, 4 Ga at 2.66 Å and 4 Pt at 2.80 Å [cuboctahedron]", "Pt": "4 Ti at 2.66 Å, 4 Ga at 2.66 Å and 4 Ni at 2.80 Å [cuboctahedron]", "Ga": "4 Ni at 2.66 Å, 4 Pt at 2.66 Å and 4 Ti at 2.80 Å [cuboctahedron]"}, "shortest_distances_of_other_pairs_Å": {"Ti–Ti": 3.96, "Ni–Ni": 3.96, "Pt–Pt": 3.96, "Ga–Ga": 3.96}, "lowest_mixture_of_other_formulas": [{"formula": "TiPtGa", "space_group": "P-62c", "share_of_atoms": 0.532, "formation_energy_eV_per_atom": -0.909, "structure_is_by_analogy": true}, {"formula": "TiNi2Pt", "space_group": "Cmcm", "share_of_atoms": 0.29, "formation_energy_eV_per_atom": -0.666, "structure_is_by_analogy": true}, {"formula": "Ni13Ga9", "space_group": "C2/m", "share_of_atoms": 0.177, "formation_energy_eV_per_atom": -0.376, "structure_is_from": "the Materials Project"}], "energy_above_that_mixture_meV_per_atom": 13}, "structure": {"cell": {"a": 3.955, "c": 7.087}, "sites": [["Ti", "2a", 0, 0, 0], ["Ni", "2c", 0, 0.5, 0.25], ["Pt", "2d", 0, 0.5, 0.75], ["Ga", "2b", 0, 0, 0.5]], "relaxed_in": "r²SCAN", "before_relaxation": {"source": "a calculated one from the Alexandria database", "space_group": "I-4m2", "cell": {"a": 3.995, "c": 7.127}, "sites": [["Ti", "2a", 0, 0, 0], ["Ni", "2c", 0, 0.5, 0.25], ["Pt", "2d", 0, 0.5, 0.75], ["Ga", "2b", 0, 0, 0.5]]}}, "notes_on_the_results": {"notes": ["The formation energy is relative to ω-Ti (lower in r²SCAN than its usual form), ferromagnetic fcc Ni, fcc Pt and α-Ga.", "It has no gap, as the valence and conduction bands overlap, by at least 0.54 eV.", "With spin–orbit coupling it has no gap, as the valence and conduction bands, of both spins together, overlap by at least 0.44 eV. Without it there is none, as they overlap by at least 0.48 eV. The two overlaps come from different k-points, so a change in them needn't all be the coupling's."]}, "run_times": {"relaxation_and_ground_state": ["The learned potential PET-OMat, first guess at the structure, which DFT may not use (4 atoms): 10 s on 4 vCPUs (AMD EPYC).", "r²SCAN single point, 9 runs: from 6 s (4 atoms, 144 k-points, spin-polarised) to 40 s (16 atoms, 200 k-points, spin-polarised, light settings) on 4 vCPUs (AMD EPYC), summing to 2.3 min.", "r²SCAN single point, 8 runs (spin-polarised): from 13 s (8 atoms, 500 k-points, light settings) to 53 s (8 atoms, 1,944 k-points) on 16 vCPUs, summing to 2.9 min.", "r²SCAN relaxation (4 atoms, 800 k-points, spin-polarised, 5 steps): 28 s on 4 vCPUs (AMD EPYC).", "r²SCAN relaxation, 3 runs (spin-polarised): from 23 s (4 atoms, 3,888 k-points, 4 steps) to 47 s (8 atoms, 1,944 k-points, 4 steps) on 16 vCPUs (AMD EPYC), summing to 94 s.", "r²SCAN single point with band energies, 2 runs (4 atoms, 3,888 k-points, spin-polarised): 23 s (bands at 336 k-points) and 31 s (bands at 1,197 k-points) on 16 vCPUs (AMD EPYC).", "r²SCAN single point with band energies (4 atoms, 3,888 k-points, bands at 33 k-points, spin-polarised): 40 s on 4 vCPUs (AMD EPYC).", "r²SCAN single point with density of states (4 atoms, 15×15×15 k-mesh, spin-polarised): 17 s on 16 vCPUs (AMD EPYC).", "r²SCAN+SOC single point with density of states (4 atoms, 15×15×15 k-mesh): 31 s on 16 vCPUs (AMD EPYC).", "r²SCAN+SOC single point with band energies (4 atoms, 15×15×15 k-mesh, bands at 18 k-points): 35 s on 16 vCPUs (AMD EPYC).", "Together these used 2.0 vCPU-hours."]}}